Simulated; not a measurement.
{"formula": "YAg3Al", "space_group": "P2_1/m", "property": "orbital make-up of the electronic states", "method": {"name": "r²SCAN, with Löwdin's projections of the states", "program": "our DFT code", "known_error": "In our tests on 61 crystals, our DFT code and VASP agreed within 0.05 eV on a centre and 1 point on a share nine times in ten, but another choice of orbitals often changes a share by 10 to 60% of itself, and typically moves a centre by 0.1 eV, or by 0.3 for an early metal's d and 0.7 for a metal's p."}, "notes": ["Our DFT code projects the states on free atoms' orbitals, made orthogonal by Löwdin's method, and our own script averages over energy, so counts and shares are approximate.", "A shell's centre is the mean energy of the middle 80% of its filled states, over all its element's atoms, and its marks are the means around their 10% and 90% points. Its count includes its share of the bonds, so a formally empty shell has one too.", "Energies are from the Fermi level, and states are counted down to −12 eV, or −17 for Y 4d and Al 3p. A shell may have gaps between its marks, so its centre is a mean and needn't be a level. Weight in a distant band can pull a mark far out, and the centre too.", "Densities of states are of both spins, and are converged to about 5%, except beside narrow peaks and in dips. Those at the Fermi level are averaged over about 0.1 eV, so beside a steep edge they take in its tail.", "The rest of the states lies in shells that aren't named, such as most elements' outer s, or in no orbital, as between the atoms. Most metals' empty p shells aren't projected on, so their neighbours' counts and shares take in part of that weight.", "The d shell of Y is wide enough to take in part of the neighbours' states, so its weight in the filled states and at the Fermi level can be too high."], "values": {"filled_shells": {"Y 4d": {"electrons_per_atom": 2.1, "centre_eV": -2.28, "lower_mark_eV": -6.0, "upper_mark_eV": -0.3}, "Ag 4d": {"electrons_per_atom": 9.8, "centre_eV": -5.38, "lower_mark_eV": -6.4, "upper_mark_eV": -4.2}, "Al 3p": {"electrons_per_atom": 2.6, "centre_eV": -3.09, "lower_mark_eV": -6.5, "upper_mark_eV": -0.5}}, "states_at_the_fermi_level_per_eV_per_atom": 0.39, "mean_states_per_eV_per_atom_in_ranges_from_the_fermi_level": {"−1.5 to 0 eV": 0.41, "−0.3 to 0 eV": 0.39, "0 to 0.3 eV": 0.39, "0 to 1.5 eV": 0.49}, "shares_at_the_fermi_level_percent": {"Y 4d": 41, "Al 3p": 23, "Ag 4d": 8, "the rest": 29}, "states_at_the_fermi_level_per_eV_per_atom_of_its_element": {"Y 4d": 0.79, "Ag 4d": 0.049, "Al 3p": 0.44}}, "structure": {"cell": {"a": 6.236, "b": 4.567, "c": 7.221, "beta": 107.89}, "sites": [["Y", "2e", 0.1861, 0.25, 0.2008], ["Ag", "2e", 0.1371, 0.25, 0.7598], ["Ag", "2e", 0.4987, 0.25, 0.6219], ["Ag", "2e", 0.6407, 0.25, 0.0375], ["Al", "2e", 0.8013, 0.25, 0.4349]], "relaxed_in": "r²SCAN", "starting_structure": "a calculated one from the Alexandria database"}, "ground_state": {"method": "r²SCAN", "program": "our DFT code", "energy_above_hull_meV_per_atom": 78, "magnetic_order": "none"}, "notes_on_the_results": {"notes": ["Within 1.5 eV of the Fermi level the density of states, per eV and atom and averaged over about 0.1 eV, is highest (0.62) at +1.20 eV. Within 1.5 eV of the Fermi level it is lowest (0.33) at the lower end of that range."]}, "run_times": {"this_property": ["Our DFT code, r²SCAN single point with density of states (10 atoms, 240 k-points, 1,650-point k-mesh for the density of states): 64 s on 16 vCPUs (Intel Xeon)."]}}